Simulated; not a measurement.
{"formula": "NpPd2Si2", "space_group": "I4/mmm", "property": "surface energy and work function", "of": {"face": "(1 0 3)", "termination": "Pd, with Si at 0.26 Å beneath it as cut"}, "method": {"name": "r²SCAN on a slab", "program": "dft", "known_error": "In our r²SCAN tests on four faces of Fe and Ni, work functions were 0.25 to 1.0 eV too low, and Fe's mean surface energy matched measurement; other magnets' are untested."}, "notes": ["The slab was started in the crystal's magnetic order, and no other was tried at the face.", "Its f electrons can settle in other orbitals than the crystal's, which isn't checked directly. In our tests that moved a metal's surface energy by about 0.1 J/m², and made an oxide's far too high.", "The surface stress is rough: in our test on one face of a metal, it went from 0.8 to 1.9 N/m with the mesh and the thickness.", "The moments are sizes, for each element's outermost atoms, however deep those lie. Each is within a sphere whose radius is about 0.4 of its atom's shortest bond, so a change in that bond at the face changes the value by that alone.", "The slab is bare and stoichiometric. A learned potential (PET-OMat) chose its cut and starting positions, from which r²SCAN relaxed it. A reconstruction may have been missed, and no other thickness was tried.", "The values leave out spin–orbit coupling.", "The remaining notes are on the crystal's structure and ground state.", "A partly filled 5f shell has several states in r²SCAN, and a calculation can end in one that is up to 0.1 eV per atom above the lowest, with another gap and another ranking of the magnetic orders. In our tests, r²SCAN's volumes for metals with moments on uranium, plutonium or americium ran from 6% too small to 15% too large.", "The ground state's moments on neptunium are the spins alone, without the orbital moments that spin–orbit coupling brings. The real moments on neptunium, and their order, may be quite different, and in many such metals they vanish.", "DFT can miss strong correlation in the 5f bands of neptunium, so the real states at the Fermi level may be quite different.", "r²SCAN can give a metal moments that are too large, or that the real one lacks, and can choose the wrong order."], "caution": "The crystal's structure or ground state is in some doubt; see the notes after the results.", "values": {"surface_energy_J_per_m2": 1.35, "work_function_eV": 3.99, "tensile_surface_stress_averaged_over_directions_N_per_m": 1.1, "outer_atoms_move_out_from_slab_middle_A": {"Pd": -0.27}, "moment_within_spheres_of_topmost_atoms_μB": {"Np": 3.82}, "their_moment_within_spheres_in_the_crystal_μB": {"Np": 3.72}}, "structure": {"cell": {"a": 4.161, "c": 10.06}, "sites": [["Np", "2a", 0, 0, 0], ["Pd", "4d", 0, 0.5, 0.25], ["Si", "4e", 0, 0, 0.3836]], "relaxed_in": "r²SCAN", "starting_structure": "a calculated one from the Materials Project", "slab": {"atoms": 20, "thickness_A": 10.5, "surface_cell": {"a": 4.16, "b": 8.24, "gamma": 104.6}}}, "ground_state": {"method": "r²SCAN", "program": "dft", "energy_above_hull_meV_per_atom": 0, "magnetic_order": "antiferromagnetic"}, "notes_on_the_results": {"notes": ["The cut breaks 18.1 Np–Pd (3.27 to 3.28 Å), 12.1 Np–Si (3.18 Å), 6.0 Pd–Pd (2.94 Å), 6.0 Pd–Si (2.49 Å) and 3.0 Si–Si (2.34 Å) bonds per nm², for the two new faces together.", "The remaining notes are on the crystal's structure and ground state.", "Learned potentials relaxed some other structures of this formula and put them higher, and DFT didn't calculate them, so one may still be lower.", "In its magnetic order, a distortion strains the crystal by up to 0.7%, which is averaged out in the structure that is given."]}, "run_times": {"this_property": ["The learned potential PET-OMat, first guess at the structure, which DFT may not use (10 atoms): 9 s on 4 vCPUs (Intel Xeon).", "The learned potential PET-OMat, screening and relaxations of candidate slabs, 4 runs (at most 96 atoms): from 48 s (1 face) to 1.9 min (12 faces) on 16 vCPUs, summing to 4.7 min.", "r²SCAN relaxation in a fixed cell, 3 runs (spin-polarised, cell with vacuum): from 25 min (20 atoms, 45 k-points, 5 steps) to 46 min (40 atoms, 36 k-points, 4 steps) on 16 vCPUs (Intel Xeon), summing to 1.7 h.", "r²SCAN relaxation in a fixed cell, 3 runs (spin-polarised, cell with vacuum): from 26 min (30 atoms, 45 k-points, 4 steps) to 3.9 h (60 atoms, 25 k-points, 5 steps) on 32 vCPUs (AMD EPYC), summing to 7.3 h.", "r²SCAN single point, with its SCF unconverged, 5 runs (spin-polarised): from 19 min (10 atoms, 1,183 k-points) to 33 min (30 atoms, 91 k-points, cell with vacuum) on 16 vCPUs (Intel Xeon), summing to 2.2 h.", "r²SCAN single point, with its SCF unconverged, 4 runs (60 atoms, spin-polarised, cell with vacuum): from 74 min to 2.0 h (both of those: 52 k-points) on 32 vCPUs, summing to 7.0 h.", "r²SCAN single point, 7 runs (spin-polarised): from 10 min (10 atoms, 1,521 k-points) to 30 min (20 atoms, 585 k-points) on 32 vCPUs (AMD EPYC), summing to 2.2 h.", "r²SCAN single point (10 atoms, 1,183 k-points, spin-polarised): 6.3 min on 16 vCPUs (AMD EPYC).", "r²SCAN relaxation in a fixed cell, with its SCF unconverged, 3 runs (spin-polarised, cell with vacuum): from 12 min (30 atoms, 45 k-points) to 1.7 h (60 atoms, 27 k-points) on 16 vCPUs, summing to 2.8 h.", "r²SCAN single point, out of memory, 2 runs (60 atoms, spin-polarised, cell with vacuum): 3 s (49 k-points) and 4 s (52 k-points) on 32 vCPUs (Intel Xeon).", "Together these used 639 vCPU-hours.", "These runs were for 6 cuts of its faces together."]}}